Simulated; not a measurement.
{"title": "HF breaking the Ge–Ge dimer bond of (*Ge)₂(*GeBr)GeBr, on Ge(100)-(2×1), with one Br on each dimer atom", "sort": "cleavage of a dimer bond", "process": "chemical etching, by neutral molecules or atoms in a vacuum, with no ions, light or solvent", "equation": "(*Ge)₂(*GeBr)GeBr + HF(g) → (*Ge)₂GeBrF + *GeHBr", "notation": "A star marks an atom that is bound to the rest of the solid, a dot a dangling bond, and (g) one molecule or atom in the gas.", "surface": "Ge(100)-(2×1), with one Br on each dimer atom. It was made from the H-ended face, with Br in place of each H.", "molecules": ["HF, hydrogen fluoride"], "series": [{"series": "A molecule breaks one of a surface atom's bonds (the proton's relay: none; the surface: Ge(100)-(2×1), with one Br on each dimer atom; the site: 1; the bond: to *GeBr (a dimer bond); the atom's end groups: Br; the atom's bonds to the solid: 3)", "what_changes": "the etchant", "here": "HF"}, {"series": "A molecule breaks one of a surface atom's bonds (the etchant: HF; the proton's relay: none; the atom's end groups: Br; the atom's bonds to the solid: 3; the kind of bond: one to the solid)", "what_changes": "the surface and its site", "here": "Ge(100)-(2×1), with one Br on each dimer atom; site 1; (*Ge)₂(*GeBr)GeBr; bond to *GeBr (a dimer bond)"}, {"series": "A molecule breaks one of a surface atom's bonds (the etchant: HF; the proton's relay: none; the surface: Ge(100)-(2×1), with one Br on each dimer atom; the site: 1; the atom's end groups at first: Br; the kind of bond: one to the solid; the earlier steps' gas: Br₂)", "what_changes": "the number of earlier steps on that atom", "here": "0, (*Ge)₂(*GeBr)GeBr, bond to *GeBr (a dimer bond)"}], "method": {"slab": "The slab was cut from the bulk crystal, with 7 atomic layers and an H-capped back. The lowest 2 layers and their H are held. For this record DFT relaxed all but the 32 held atoms of the slab's 80 (Ge₅₆H₁₆Br₈), in a periodic cell of 11.31 by 11.31 Å at 90° (1.28 nm²) that is 27.5 Å high. The cell's sides and the held atoms' places were set beforehand, with our DFT code, another plane-wave PAW code.", "dft": "Plane-wave PAW DFT in VASP 6.6.1, with a cutoff of 500 eV, a 2×2 mesh of k-points shifted from Γ by 0.5 and 0.5 of a step, Gaussian smearing of 0.01 eV and a dipole correction. Each gas is one molecule in a box, at the same cutoff. The PAW datasets are VASP's Br_GW, F_GW_new, Ge_GW, Ge_d and H_GW, whose projectors are applied in real space on slabs. Of an element's two, the one with the d shell as valence is for its atoms in the bonds that the search named, those that leave, those bound to N, O or F before the step, and a gas's. Structures were converged on r²SCAN+rVV10's own forces, to 0.045 eV/Å unless a doubt says otherwise, by our optimiser, in which a learned potential only chooses the next point. A few later relaxations took BFGS steps instead. Each energy is then a single point from a fresh start, with its total moment held at a whole number. Where a closed shell on a slab had orbitals that polarise easily, or a narrow gap, a start with opposed moments was tried too, and a triplet if that won, if the gap was narrow or, in r²SCAN+rVV10, if one atom had filled and empty levels close together. A molecule with a small gap was tried at other total moments. Other methods began from r²SCAN+rVV10's moments, and on a slab kept an open shell's total. The lowest state is given, and that search can miss a lower one. The values in HSE06-D3(BJ), rev-vdW-DF2 and RPBE are such single points on r²SCAN+rVV10's structures, and not those methods' own minima or saddles. RPBE has no dispersion term, so can put a state that dispersion binds, as it does a large adsorbed molecule, far too high. Short launches in RPBE start each run, seed its spins, and print the charges of r²SCAN+rVV10's orbitals, which they then hold still. Their energies and forces, of which VASP can warn, aren't used. HSE06's exact exchange is on VASP's coarser grid (PRECFOCK = Fast), which by an estimate puts about 1% of such cases off by 0.02 to 0.05 eV, or over 10% of a small value.", "search": "Paths were searched with the potential PET-MAD (PET-MAD-S 1.6, learned from r²SCAN without spin), with D3(BJ) added. From 1 choice of reacting atoms it relaxed 106 poses with the bonds half made, tried to climb from 12 of them to saddles, and drove the bonds from 10 other starts, and found 16 paths, repeats included. 2 of the lowest paths were then tried in DFT. The record gives one that runs downhill from the gas if there is one, and otherwise the lowest, preferring those without side reactions. Each saddle has a negative curvature in DFT, and was followed down on both sides. A lower path, or another reaction altogether, may exist. Any barrier between the gas and the path's start wasn't searched for in DFT. Beside those counts, a second search from 30 new starts, with another learned potential, offered DFT one further path. The lowest product was also sought by a second search, from new starts. DFT also relaxed 2 adsorbed forms that an earlier search had met on this surface, for this step or another, or that were built from a like step's. That gave the adsorbed complex.", "clusters": "A value “on a cluster” is the slab's in HSE06-D3(BJ), plus the named method's less HSE06-D3(BJ)'s on H13Br2FGe9, which is cut from each structure around the reacting atoms, with H on its 12 cut bonds. A gas is its own cluster. Those runs are PySCF's, all-electron and scalar-relativistic (X2C), with density fitting and no counterpoise correction. The functionals are in x2c-TZVPPall with added diffuse functions, and the VV10 and rVV10 terms are evaluated on densities that were converged without them. Whatever the cluster leaves out, such as most of a molecule's binding by dispersion, stays the hybrid's. As a test of the cut, the change from r²SCAN+rVV10 to HSE06-D3(BJ) in the reaction energy differs by 0.04 eV between cluster and slab, or 7% of that value. In six steps of deposition, ωB97M-V's values on a cluster lay a mean 0.07 eV (6%) from its values on the whole slab in our DFT code, mostly binding more, and 0.19 eV (25%) for one adsorption.", "zero_point_terms": "They are harmonic, from the vibrations of 10 atoms at and around the reacting bonds, with all the others held. DFT's are from central differences of 0.03 Å, which soften the turning of an X–H, so that a free H₂'s or HF's reads up to about 200i cm⁻¹. "}, "known_errors": ["Where 17 saddles from the same search were set against experiments, mostly for small molecules on silicon and metals, r²SCAN+rVV10's energy from the gas was off by 0.38 eV on average (70% of their mean size), and too low in 16. Against seven measured activation energies of eliminations from silanes, halodisilanes and germanes in the gas, r²SCAN+rVV10 with zero-point terms was off by 0.18 eV on average (8%), and missed our mark on the changes between like reactions (0.28 eV off, or about 100% of their mean size). On those molecules ωB97M-V (7%) and CCSD(T) (5%) met our marks. The highest step of one atom's removal didn't predict the measured activation energies of eight whole etches of Si and SiO₂, and missed our mark. Three of those, all by halogens or their atoms, had a stage for which no path to a stable product was found, and the other five were off by 0.8 eV on average (about 80%). These checks, and any counts of repeated searches, are from calculations in our DFT code, another code. The quickest 26 of 28 steps that were searched afresh in both codes had the same sort of outcome, though in one a search found only a part of the path. Their r²SCAN+rVV10 barriers and other energies differed by a mean 0.018 eV (under 2%), and by at most 0.05 eV but for two reaction energies (0.13 and 0.28 eV), whose searches probably found different products. The other 2 weren't compared.", "In a random 44 steps with a whole barrier, a harder search from another seed moved that by a mean 0.04 eV (3%), and lowered no highest saddle by over 0.05 eV, but in two it found only a barrier 0.3 or 0.5 eV (5 or 48%) higher. Of eight with a partial or stray path, it lowered one by 1.05 eV (75% of those barriers' mean). Of 11 with no barrier, it gave a saddle in one. ", "Energies are electronic ones, extrapolated to no smearing, with no zero-point, thermal or entropy terms and no spin–orbit coupling. They hold for this slab and coverage, and the slab's size wasn't varied for this case."], "reacting_bonds": {"mechanism_searched": "The reacting Ge atom gains F, and the Ge atom from which it parts gains H.", "site_and_mechanism": "directly", "bonds_to_form": ["Ge49–F81", "Ge52–H82"], "bonds_to_break": ["F81–H82", "Ge49–Ge52"]}, "outcome": "One saddle was found on the path.", "values": [{"quantity": "barrier", "definition": "The energy of the saddle less that of the adsorbed complex. The path itself starts 0.24 eV above the latter, and no barrier between those two was calculated.", "eV": {"r²SCAN+rVV10": 1.94, "HSE06-D3(BJ)": 2.01, "rev-vdW-DF2": 1.8, "RPBE": 2.02, "ωB97M-V on a cluster": null}, "agreement": "The slab's 3 methods with dispersion span 0.21 eV, or 11% of r²SCAN+rVV10's value.", "zero_point_term_to_add_eV": {"r²SCAN+rVV10": -0.11}}, {"quantity": "saddle's energy from the gas", "definition": "The energy of the saddle less that of the reactants apart. It's negative where the saddle lies below the gas's level.", "eV": {"r²SCAN+rVV10": 1.53, "HSE06-D3(BJ)": 1.73, "rev-vdW-DF2": 1.46, "RPBE": 2.15, "ωB97M-V on a cluster": 1.7}, "agreement": "The slab's 3 methods with dispersion agree on the sign, and span 0.27 eV, or 18% of r²SCAN+rVV10's value. RPBE, without dispersion, has the same sign as r²SCAN+rVV10.", "zero_point_term_to_add_eV": {"r²SCAN+rVV10": -0.06}}, {"quantity": "reverse barrier", "definition": "The energy of the saddle less that of the path's end.", "eV": {"r²SCAN+rVV10": 1.05, "HSE06-D3(BJ)": 1.09, "rev-vdW-DF2": 0.9, "RPBE": 0.91, "ωB97M-V on a cluster": 1.22}, "agreement": "The slab's 3 methods with dispersion span 0.19 eV, or 18% of r²SCAN+rVV10's value.", "zero_point_term_to_add_eV": {"r²SCAN+rVV10": -0.06}}, {"quantity": "largest rise", "definition": "Each method's own largest rise from one state to a later one, between the reactants and the products, among the states that it calculated. In r²SCAN+rVV10 it's from the adsorbed complex to the saddle.", "eV": {"r²SCAN+rVV10": 1.94, "HSE06-D3(BJ)": 2.01, "rev-vdW-DF2": 1.8, "RPBE": 2.15, "ωB97M-V on a cluster": null}, "agreement": "The slab's 3 methods with dispersion span 0.21 eV, or 11% of r²SCAN+rVV10's value.", "zero_point_term_to_add_eV": {"r²SCAN+rVV10": -0.11}}, {"quantity": "adsorption energy", "definition": "The energy of the adsorbed complex less that of the reactants apart. It's negative where the gas binds, before it reacts. Only places near the reacting sites were searched.", "eV": {"r²SCAN+rVV10": -0.41, "HSE06-D3(BJ)": -0.29, "rev-vdW-DF2": -0.34, "RPBE": 0.13, "ωB97M-V on a cluster": null}, "agreement": "The slab's 3 methods with dispersion agree on the sign, and span 0.12 eV, or 29% of r²SCAN+rVV10's value. RPBE, without dispersion, has the opposite sign to r²SCAN+rVV10.", "zero_point_term_to_add_eV": {"r²SCAN+rVV10": 0.05}}, {"quantity": "reaction energy", "definition": "The energy of the path's end less that of the reactants apart. It's negative where the step releases energy. The product is the minimum in which this path ends, and may not be the lowest.", "eV": {"r²SCAN+rVV10": 0.48, "HSE06-D3(BJ)": 0.64, "rev-vdW-DF2": 0.56, "RPBE": 1.24, "ωB97M-V on a cluster": 0.48}, "agreement": "The slab's 3 methods with dispersion agree on the sign, and span 0.16 eV, or 33% of r²SCAN+rVV10's value. RPBE, without dispersion, has the same sign as r²SCAN+rVV10.", "zero_point_term_to_add_eV": {"r²SCAN+rVV10": 0.0}}, {"quantity": "reaction energy to the lowest product found", "definition": "The same equation's energy, to the lowest product found, which was built from another form of it by exchanging the places of unlike groups on one or two atoms, and relaxed by DFT. No path to that product was calculated. This case's series take this value. Its route or site: directly. In it Ge49 is bonded to F81, Br73, Ge42 and Ge41; Ge52 is bonded to H82, Br76, Ge45 and Ge44; F81 is bonded to Ge49; H82 is bonded to Ge52.", "eV": {"r²SCAN+rVV10": -0.22, "HSE06-D3(BJ)": 0.01, "rev-vdW-DF2": -0.14, "RPBE": 0.56}, "agreement": "The slab's 3 methods with dispersion lie on both sides of zero, and span 0.23 eV, or 105% of r²SCAN+rVV10's value. RPBE, without dispersion, has the opposite sign to r²SCAN+rVV10."}], "rate_constants": {"about": "log₁₀ of rates in s⁻¹ over one saddle at one site, by harmonic transition-state theory. Each takes its method's energies, and r²SCAN+rVV10's quantum vibrations of the atoms that the zero-point terms cover, with those under 50 cm⁻¹ raised to that. The spread is that of the methods with dispersion. It isn't the whole error, since tunnelling, other paths, anharmonic motion and the other atoms' entropy are left out. None is given where a barrier is too low for the theory, or from a molecule that the method binds by under 3kT. They haven't been checked against measurements, and aren't rates of growth or etching.", "tables": [{"of": "From the gas over the saddle. It's for a free site and an ideal gas at 1 Torr, and holds while adsorbed molecules mostly desorb again. None is given where they would mostly fill the site.", "rates": [{"celsius": 25, "log10_per_second": {"r²SCAN+rVV10": -21.8, "HSE06-D3(BJ)": -25.1, "rev-vdW-DF2": -20.7, "RPBE": -32.2, "ωB97M-V on a cluster": -24.7}, "spread_in_decades": 4.4}, {"celsius": 250, "log10_per_second": {"r²SCAN+rVV10": -11.2, "HSE06-D3(BJ)": -13.1, "rev-vdW-DF2": -10.6, "RPBE": -17.2, "ωB97M-V on a cluster": -12.8}, "spread_in_decades": 2.5}, {"celsius": 600, "log10_per_second": {"r²SCAN+rVV10": -5.5, "HSE06-D3(BJ)": -6.6, "rev-vdW-DF2": -5.1, "RPBE": -9.0, "ωB97M-V on a cluster": -6.4}, "spread_in_decades": 1.5}]}, {"of": "From the adsorbed complex over the saddle. The molecule can desorb instead, so this doesn't rank gases by how readily they react.", "rates": [{"celsius": 25, "log10_per_second": {"r²SCAN+rVV10": -18.4, "HSE06-D3(BJ)": -19.6, "rev-vdW-DF2": -16.1, "RPBE": null}, "spread_in_decades": 3.5}, {"celsius": 250, "log10_per_second": {"r²SCAN+rVV10": -5.1, "HSE06-D3(BJ)": -5.8, "rev-vdW-DF2": -3.8, "RPBE": null}, "spread_in_decades": 2.0}, {"celsius": 600, "log10_per_second": {"r²SCAN+rVV10": 2.0, "HSE06-D3(BJ)": 1.6, "rev-vdW-DF2": 2.8, "RPBE": null}, "spread_in_decades": 1.2}]}, {"of": "Backwards from the path's end over the saddle.", "rates": [{"celsius": 25, "log10_per_second": {"r²SCAN+rVV10": -4.1, "HSE06-D3(BJ)": -4.7, "rev-vdW-DF2": -1.6, "RPBE": -1.7, "ωB97M-V on a cluster": -6.9}, "spread_in_decades": 5.3}, {"celsius": 250, "log10_per_second": {"r²SCAN+rVV10": 3.2, "HSE06-D3(BJ)": 2.9, "rev-vdW-DF2": 4.6, "RPBE": 4.6, "ωB97M-V on a cluster": 1.6}, "spread_in_decades": 3.0}, {"celsius": 600, "log10_per_second": {"r²SCAN+rVV10": 7.1, "HSE06-D3(BJ)": 6.9, "rev-vdW-DF2": 8.0, "RPBE": 8.0, "ωB97M-V on a cluster": 6.2}, "spread_in_decades": 1.8}]}]}, "notes": ["ωB97M-V on a cluster gave no energy for the adsorbed complex. That calculation wasn't run."], "states": {"about": "All of these are r²SCAN+rVV10's, unless a key names another method. An atom's number is its place in the cell, and a bonded neighbour is any atom within about 1.3 times the sum of the covalent radii, which at a saddle can be a mere contact. Energies count from the surface before the step, with any arriving gas far away. An imaginary wavenumber is from DFT's curvature along a direction that the optimiser's model gave, so its size is roughly a lower limit. Stiff vibrations are the harmonic ones above 1300 cm⁻¹, of the atoms around the reacting bonds alone. A slab's gap and edges are those of the whole thin slab at its k-points, surface states and underside included, so they aren't the material's own. Those points omit Γ, so they can overstate even the slab's gap, and serve only to compare states. Where a molecule has no bound empty level, its LUMO is a state of its box. The dipole is the whole cell's, and is positive where its positive end is on top. Bader's charges are left out where their basins were doubtful, and on a slab with covalent bonds between like atoms, where their signs can mislead. Hirshfeld's are on another scale, and are usually several times smaller. ", "in_order": [{"state": "the surface before the step", "is": "a minimum", "lengths_Å": {"Ge49–Ge52": 2.52}, "bonded_neighbours_Å": {"Ge49": "Br73 2.30, Ge42 2.45, Ge41 2.45, Ge52 2.52", "Ge52": "Br76 2.30, Ge44 2.45, Ge45 2.45, Ge49 2.52"}, "hirshfeld_charges_e": {"Ge49": 0.09, "Ge52": 0.09}, "gap_eV": {"r²SCAN+rVV10": 1.26, "HSE06-D3(BJ)": 1.64}, "band_edges_from_the_vacuum_eV": {"r²SCAN+rVV10": {"highest_filled": -6.04, "lowest_empty": -4.78}, "HSE06-D3(BJ)": {"highest_filled": -6.29, "lowest_empty": -4.66}}, "dipole_e_Å": -0.91}, {"state": "the arriving gas", "is": "a molecule of HF", "lengths_Å": {"F81–H82": 0.92}, "stiff_vibrations_per_cm": [4055], "bonded_neighbours_Å": {"F81": "H82 0.92", "H82": "F81 0.92"}, "hirshfeld_charges_e": {"F81": -0.22, "H82": 0.22}, "homo_lumo_gap_eV": {"r²SCAN+rVV10": 9.72, "HSE06-D3(BJ)": 10.73}}, {"state": "the adsorbed complex", "is": "a minimum off the path, the lowest that was found with the gas whole, which may lie at another site", "energy_eV": -0.41, "lengths_Å": {"F81–H82": 0.94, "H82–Br74": 2.28, "F81–Ge42": 2.89}, "stiff_vibrations_per_cm": [3550], "bonded_neighbours_Å": {"Ge42": "Ge50 2.45, Ge49 2.45, Ge37 2.46, Ge34 2.47", "Br74": "Ge50 2.35", "F81": "H82 0.94", "H82": "F81 0.94"}, "hirshfeld_charges_e": {"Ge42": 0.01, "Br74": -0.06, "F81": -0.17, "H82": 0.12}, "gap_eV": {"r²SCAN+rVV10": 1.28, "HSE06-D3(BJ)": 1.65}, "dipole_e_Å": -0.84}, {"state": "the path's start", "is": "a minimum", "energy_eV": -0.17, "lengths_Å": {"Ge49–F81": 3.12, "Ge52–H82": 2.91, "F81–H82": 0.94, "Ge49–Ge52": 2.53}}, {"state": "the saddle", "is": "a saddle", "energy_eV": 1.53, "lengths_Å": {"Ge49–F81": 2.0, "Ge52–H82": 1.84, "F81–H82": 1.09, "Ge49–Ge52": 3.28}, "angles_deg": {"H82–F81–Ge49": 87, "Ge52–Ge49–F81": 62, "F81–H82–Ge52": 171, "Ge49–Ge52–H82": 40}, "imaginary_wavenumber_per_cm": 455, "stiff_vibrations_per_cm": [1478], "bonded_neighbours_Å": {"Ge49": "F81 2.00, Br73 2.30, Ge42 2.43, Ge41 2.44", "Ge52": "H82 1.84, Br76 2.34, Ge44 2.43, Ge45 2.43", "F81": "H82 1.09, Ge49 2.00", "H82": "F81 1.09, Ge52 1.84"}, "hirshfeld_charges_e": {"Ge49": 0.2, "Ge52": 0.04, "F81": -0.11, "H82": 0.05}, "gap_eV": {"r²SCAN+rVV10": 1.28, "HSE06-D3(BJ)": 1.65}, "dipole_e_Å": -0.93}, {"state": "the path's end", "is": "a minimum", "energy_eV": 0.48, "lengths_Å": {"Ge49–F81": 1.75, "Ge52–H82": 1.55, "F81–H82": 2.24, "Ge49–Ge52": 3.61}, "stiff_vibrations_per_cm": [1969], "bonded_neighbours_Å": {"Ge49": "F81 1.75, Br73 2.31, Ge41 2.45, Ge42 2.45", "Ge52": "H82 1.55, Br76 2.29, Ge45 2.42, Ge44 2.42", "F81": "Ge49 1.75", "H82": "Ge52 1.55"}, "hirshfeld_charges_e": {"Ge49": 0.24, "Ge52": 0.14, "F81": -0.23, "H82": -0.09}, "gap_eV": {"r²SCAN+rVV10": 1.28, "HSE06-D3(BJ)": 1.65}, "dipole_e_Å": -0.97}]}, "structures": {"about": "Positions in Å of the reacting groups and the atoms that hold them, with the vacuum along +z. The minima and saddles are r²SCAN+rVV10's. The slab is periodic in its plane, so two bonded atoms may be printed a cell apart.", "the path's start": "Ge41 4.30 4.18 14.02; Ge42 7.14 7.01 14.08; Ge44 7.00 1.47 14.02; Ge45 9.83 4.31 14.07; Ge49 6.14 5.14 15.32; Ge52 7.93 3.34 15.28; Br73 5.37 5.65 17.43; Br76 8.50 2.64 17.44; F81 8.52 5.71 17.25; H82 8.67 4.87 17.64", "the saddle": "Ge41 4.26 4.11 13.96; Ge42 7.20 7.05 13.96; Ge44 7.05 1.47 14.04; Ge45 9.84 4.26 14.05; Ge49 5.73 5.59 15.23; Ge52 8.04 3.26 15.35; Br73 4.34 6.96 16.45; Br76 8.83 2.45 17.40; F81 6.38 4.98 17.02; H82 7.04 4.30 16.48", "the path's end": "Ge41 4.29 4.17 14.04; Ge42 7.15 7.03 14.04; Ge44 7.02 1.37 14.01; Ge45 9.94 4.29 14.00; Ge49 5.68 5.63 15.42; Ge52 8.23 3.08 15.22; Br73 4.26 7.07 16.53; Br76 8.47 2.85 17.49; F81 6.32 4.98 16.92; H82 7.15 4.17 15.00"}, "run_times": ["search for the step's paths with the learned potential PET-MAD and D3(BJ) (82 atoms): 1,754 s on 16 vCPUs (AMD EPYC).", "starts for a second search with the learned potential PET-MAD and D3(BJ) (82 atoms): 252 s on 8 vCPUs (AMD EPYC).", "searches for saddles and their ends with a learned potential, and not DFT (82 atoms): 18 s on one shared H100.", "single points on a second search's paths with the learned potential PET-MAD and D3(BJ) (82 atoms): 44 s on 4 vCPUs (AMD EPYC).", "search for the lowest product with the learned potential PET-MAD and D3(BJ) (82 atoms): 221 s on 16 vCPUs (AMD EPYC).", "first guesses at the step's saddles with the learned potential PET-MAD and D3(BJ) (82 atoms): 325 s on 16 vCPUs (AMD EPYC).", "relaxations with a learned potential, and not DFT (82 atoms): 25 s on one shared H100.", "checks of the proposed structures with the learned potential PET-MAD and D3(BJ) (82 atoms): 16 s on 8 vCPUs (Intel Xeon).", "single points of a molecule or a capped cluster in HSE06-D3(BJ), ωB97M-V, r²SCAN+rVV10, in a triple-zeta basis, in PySCF, 3 runs (23 to 25 atoms): 269 to 438 s each on 32 vCPUs (AMD EPYC).", "single points of a molecule or a capped cluster in HSE06-D3(BJ), ωB97M-V, r²SCAN+rVV10, in a triple-zeta basis, in PySCF (2 atoms): 10 s on 8 vCPUs (AMD EPYC)."]}